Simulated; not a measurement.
{"formula": "YScWO6", "space_group": "P-31c", "property": "refractive index and optical absorption", "method": {"name": "r²SCAN by independent particles, moved to HSE06's gap, without excitons, local fields, phonons or spin–orbit coupling", "program": "dft", "known_error": "In our tests on 54 crystals with direct gaps over 1.2 eV, it missed the refractive index measured below the gap by 3% on average, while Abbe numbers were about a quarter too high, and absorption near the edge was often only half the measured."}, "notes": ["If p, d or f levels of W form a band edge, spin–orbit coupling mixes them, which can brighten a weak or forbidden transition, though not one that parity forbids.", "The onsets share the error of HSE06's gap. In our tests on 35 oxides of early transition metals to which it gave over 4 eV, HSE06's gap was always wider than the measured one, mostly an edge of absorption, by 1.0 eV on average.", "The remaining notes are on the crystal's structure and ground state.", "In a wide-gap oxide of Ti, V, Nb, Ta, Mo or W, the gap in r²SCAN is typically 0 to 15% below the measured edge of absorption, by our tests.", "With spin–orbit coupling a gap in r²SCAN is usually too narrow, so it needn't be nearer the real one than the gap without."], "caution": "Some of these results are doubtful; see the notes after them.", "structure": {"cell": {"a": 5.259, "c": 9.581}, "sites": [["Y", "2b", 0, 0, 0], ["Sc", "2c", "1/3", "2/3", 0.25], ["W", "2d", "2/3", "1/3", 0.25], ["O", "12i", 0.0248, 0.3685, 0.6385]], "relaxed_in": "r²SCAN", "starting_structure": "a calculated one from the Alexandria database"}, "values": {"refractive_index_at_long_wavelengths": 2.1, "electronic_permittivity": 4.4, "refractive_index_at_589_nm": 2.16, "refractive_index_at_589_nm_by_polarisation": {"across c": 2.19, "along c": 2.09}, "birefringence_at_long_wavelengths": 0.089, "birefringence_at_589_nm": 0.095, "abbe_number": 26, "onset_of_direct_absorption_at_1_per_μm_eV": 4.88, "onset_above_band_gap_eV": 0.04, "onset_of_direct_absorption_at_10_per_μm_eV": 4.94, "direct_absorption_at_589_nm_per_μm": 0, "efficiency_of_an_ideal_solar_cell_0.5_μm_thick_by_direct_absorption_percent": 0.0}, "ground_state": {"method": "r²SCAN", "program": "dft", "energy_above_hull_meV_per_atom": 33, "magnetic_order": "none"}, "notes_on_the_results": {"notes": ["Every transition is moved up by 1.07 eV, which makes the least direct gap 4.84 eV, as in HSE06. That is also its band gap.", "The transition across r²SCAN's least direct gap, at M, is weak: its Kane energy 2|p|²/m is 0.01 eV, as a mean over polarisations (0.01 across c and 0.02 along c). The first transition at that point whose mean Kane energy is 1 eV or more lies 1.01 eV higher. But absorption is strong just above that gap, so the transition across the least direct gap doesn't describe the edge.", "Up to 12 eV, the mean ε₂, smoothed, has peaks of 8.3 at 6.0 eV, 4.4 at 7.5 eV, 3.8 at 8.7 eV and 5.4 at 11.6 eV.", "Spin–orbit coupling, which is left out, narrows the least direct gap by 0.12 eV, and may move the onsets by as much."]}, "run_times": {"this_property": ["HSE06 single point with band energies (18 atoms, 32 k-points, bands at 1 k-point): 18 s on 16 vCPUs (AMD EPYC).", "r²SCAN single point with independent-particle optics, 2 runs (18 atoms, 75 k-points): 14 s (1 k-point for the optics, 61 empty bands) and 4.3 min (82 empty bands) on 4 vCPUs (AMD EPYC).", "Together these used 23 vCPU-minutes."]}}